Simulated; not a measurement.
{"formula": "Sr3Sc4O9", "space_group": "R3", "property": "lattice thermal conductivity", "of": {"temperature_K": 300}, "method": {"name": "harmonic phonons by finite displacements in r²SCAN", "program": "Our DFT code for the forces and phonopy 4.13 for the interpolation, with our own scripts for the force constants and sums", "known_error": "In our tests of r²SCAN, 11 of 136 crystals with a measured structure had an imaginary mode, and in 7 crystals whose lowest mode was at 20i to 73i cm⁻¹, VASP's lay within 9 cm⁻¹ of it."}, "notes": ["Wavevectors q are in the reciprocal axes of the conventional cell.", "The remaining notes are on the crystal's structure and ground state.", "The gap in r²SCAN is typically 20 to 30% too narrow, by our tests."], "caution": "Some of these results are doubtful; see the notes after them.", "structure": {"cell": {"a": 5.671, "c": 23.6}, "sites": [["Sr", "3a", 0, 0, 0], ["Sr", "3a", 0, 0, 0.1686], ["Sr", "3a", 0, 0, 0.5774], ["Sc", "3a", 0, 0, 0.3029], ["Sc", "3a", 0, 0, 0.4276], ["Sc", "3a", 0, 0, 0.7415], ["Sc", "3a", 0, 0, 0.8669], ["O", "9b", 0.0127, 0.5733, 0.0294], ["O", "9b", 0.1068, 0.3347, 0.9182], ["O", "9b", 0.1151, 0.7735, 0.4763]], "relaxed_in": "r²SCAN", "starting_structure": "a calculated one from the Alexandria database"}, "values": {"conductivity_W_per_m_K": null}, "ground_state": {"method": "r²SCAN", "program": "our DFT code", "energy_above_hull_meV_per_atom": 39, "magnetic_order": "none"}, "notes_on_the_results": {"notes": ["No conductivity was calculated, since the Boltzmann equation needs every phonon to be real.", "There are imaginary modes at 1 of the 4 wavevectors that were calculated. The lowest calculated mode is 16i cm⁻¹ at q = (0, 1/2, 1). It has 63% of its kinetic energy on Sr and 32% on O. O moves furthest. So the crystal would probably distort at 0 K, unless zero-point motion prevents it. Heat can make such a structure stable, which harmonic phonons can't show."]}, "run_times": {"this_property": ["Our DFT code, r²SCAN single point, 33 runs (16 atoms, 4×4×4 k-mesh): 16 to 45 s each on 4 vCPUs (AMD EPYC), summing to 16 min.", "Our DFT code, r²SCAN single point, 112 runs (32 atoms, 32 k-points): 13 to 34 s each on 16 vCPUs, summing to 32 min.", "Our DFT code, r²SCAN DFPT permittivity and Born charges with their ground state (16 atoms, 49 k-points, further k-points of its own for the field's response): 10 s on 16 vCPUs (AMD EPYC).", "phonopy, phonon spectrum and thermal properties from given force constants (16 atoms): 19 s on 4 vCPUs (Intel Xeon).", "phonopy, phonon density of states from given force constants (16 atoms): 9 s on 4 vCPUs (Intel Xeon).", "Together these used 9.7 vCPU-hours."]}}